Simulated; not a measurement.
{"material": "amorphous SiO₂/largely crystalline HfO₂ with an oxide layer of 50% La and 50% Pm", "family": "dipole layers between amorphous silica and largely crystalline hafnia", "design": {"dopant": "La", "codopant": "Pm", "share": 50}, "added_cations_1e14_per_cm2": {"La": 3.63, "Pm": 3.63}, "method": "Learned potentials made this structure. NEP89 quenched the two films, and PET-MAD relaxed them, and then, with every mass set to 25 u, melted the middle of the stack at 5000 K, held it at 3200 K for 4.5 ps, cooled it to 1400 K in 9 ps and then to 100 K, and relaxed it. r²SCAN in our DFT code at 500 eV (PAW, Γ point, dipole correction) then relaxed it for up to 12 steps, towards 0.12 eV/Å. Atoms tagged 0 stayed where the potentials put them, and those tagged 2 moved as one body. The undoped stacks' and crystalline oxides' values were calculated beforehand in our DFT code, with the same PAW files. A threshold shift is the vacuum step of a blank, which is the same stack with a layer of HfO₂, less this stack's. The learned potential is poor for open 4f shells, so it melted La in place of Pm, and only the DFT relaxation tells the two apart. There Pm is trivalent, with its 4f electrons held in the core, so their levels are left out of the gap.", "check_against_measurements": "This method missed its check: for six elements, differences between mean shifts were 0.32 V off, where 0.25 was allowed and predicting no change gives 0.44. That supports a large change's direction, and not its size. The other quantities are unchecked. No measured shift was compared for Pm.", "limits": "There is no silicon channel, gate metal or fixed charge, and the layer was put at the interface by hand. The potentials have no explicit long-range electrostatics. PET-MAD's energies favour large dipoles more than r²SCAN's do, so it probably exaggerates differences between layers. The slab's free faces can set its gap. The melt's height is fixed by an assumed volume for each oxide, which the added thickness mostly repeats.", "note": "This is one small glass. Its step scatters from glass to glass by 0.6 to 1.2 V, depending on the layer, so only the mean of many is a prediction. A state's shares are as our DFT code divides it among the atoms, and another division would give other shares.", "caution": "Some of these results are doubtful; see the notes after them.", "zero_of_the_shifts": "The blank only adds HfO₂ to HfO₂, which should shift nothing, yet its vacuum step lies 0.26 ± 0.05 V from that of the stack with no layer, for an unknown cause. So the zero of these shifts is unsure by about that much, and those from the blank were mostly more negative than the measured ones.", "threshold_shift_of_all_cells_V": {"mean": -0.675, "standard_error": 0.064, "cells": 128, "mean_from_the_stack_with_no_layer": -0.411}, "r2SCAN": {"vacuum_step_hafnia_less_silica_eV": -0.103, "slab_gap_eV": 3.864, "highest_filled_state_shares": {"O": 0.96, "Si": 0.0, "Hf": 0.04, "Pm": 0.0, "La": 0.0}, "lowest_empty_state_shares": {"O": 0.5, "Si": 0.08, "Hf": 0.02, "Pm": 0.38, "La": 0.01}, "threshold_shift_V": -1.524, "largest_force_left_eV_per_angstrom": 1.105, "dopants": {"La": {"effective_coordination_number": 5.59, "oxygen_bond_angstrom": 2.43, "share_of_its_oxygens_on_Si": 0.62, "share_of_its_oxygens_on_Hf": 0.71}, "Pm": {"effective_coordination_number": 4.74, "oxygen_bond_angstrom": 2.321, "share_of_its_oxygens_on_Si": 0.55, "share_of_its_oxygens_on_Hf": 0.55}}, "Si_O_Si_bridges": 38, "oxygens_on_one_Si": 21, "O_O_bonds": 0}, "structure_from_the_learned_potentials": {"cell_angstrom": [10.5, 10.5, 29.0], "elements": "O O O Si O Si Si Si O O O O O O Si O Si Si O O O O O O Si O Si O O Si Si Si O Si O O O Si Si O O O O O O O O Si O O O Si O Si O O O O O O Si O Si O Si O Si O Si O Si O O O O O O O Hf O O O O O O Hf Hf Hf O Hf O Hf O O Hf O O O O O O O O O O Hf O O Hf O O O O Hf O Hf Hf O O O O Hf O Hf O O Hf O O O Hf Hf O O Hf Hf Hf Hf O Hf Hf O O Hf O O Pm La O Pm O La O Pm La O O O O O La O Pm O", "tags": "10100011111111100111100011000101010111110011101110101110000000100111000011211211212212221111122212121121122211221111222221211221111121222221222111111111111111111111", "positions_angstrom": [[6.993, 6.589, 13.78], [4.009, 0.845, 5.67], [9.693, 8.278, 13.157], [4.506, 9.771, 5.785], [3.148, 3.468, 6.137], [2.521, 4.906, 6.733], [3.009, 4.904, 9.665], [8.251, 3.046, 8.832], [5.125, 0.16, 12.185], [3.016, 2.736, 15.298], [4.207, 4.816, 16.542], [1.201, 10.468, 11.342], [1.473, 4.64, 10.085], [8.738, 6.246, 11.748], [7.123, 1.198, 14.305], [4.399, 2.02, 8.03], [7.486, 9.611, 5.976], [5.225, 3.032, 9.164], [2.408, 9.861, 17.411], [5.892, 9.861, 9.692], [0.719, 6.746, 11.749], [7.993, 0.663, 5.835], [10.472, 0.589, 6.219], [8.596, 8.468, 5.562], [1.66, 9.983, 15.942], [5.666, 4.72, 9.41], [9.773, 7.464, 6.118], [3.448, 8.718, 5.073], [9.188, 4.302, 8.247], [5.022, 0.357, 10.612], [3.411, 1.947, 6.732], [7.213, 5.958, 12.307], [0.634, 7.739, 5.228], [8.096, 3.497, 16.3], [2.069, 1.305, 7.39], [5.466, 1.919, 10.407], [3.053, 8.619, 12.115], [9.782, 7.52, 11.748], [3.061, 3.722, 16.58], [6.724, 2.904, 8.401], [2.666, 6.396, 6.025], [0.243, 10.16, 8.615], [6.212, 6.618, 11.208], [3.655, 3.423, 9.97], [8.056, 3.019, 17.89], [9.349, 5.873, 6.045], [3.417, 0.04, 10.195], [2.336, 9.394, 10.913], [1.694, 8.405, 9.712], [8.902, 1.745, 8.113], [2.8, 2.966, 18.104], [9.834, 4.478, 6.758], [3.78, 6.155, 10.362], [8.22, 3.126, 12.037], [9.674, 3.527, 12.632], [1.863, 9.152, 6.914], [10.144, 7.732, 7.694], [6.03, 9.548, 5.203], [9.42, 3.087, 5.953], [0.948, 4.583, 6.907], [9.185, 1.55, 6.513], [3.348, 5.159, 8.091], [5.364, 6.249, 9.873], [7.209, 9.273, 7.539], [2.166, 7.961, 5.799], [1.366, 5.133, 13.757], [0.179, 8.557, 9.068], [8.519, 2.884, 10.44], [1.078, 0.036, 7.275], [4.611, 9.432, 7.382], [5.838, 8.989, 8.337], [5.655, 7.423, 8.725], [5.45, 2.662, 18.32], [6.437, 7.484, 16.233], [1.798, 4.383, 23.874], [7.864, 2.005, 15.557], [10.27, 5.967, 18.261], [4.236, 0.874, 23.924], [1.2, 0.842, 18.437], [2.866, 0.794, 19.624], [1.833, 2.636, 21.917], [4.016, 7.264, 14.694], [1.796, 0.883, 23.87], [7.049, 7.877, 23.875], [5.27, 9.512, 18.23], [5.674, 4.377, 22.401], [0.426, 4.379, 22.399], [8.342, 6.126, 23.499], [2.43, 5.564, 19.066], [0.698, 4.71, 12.012], [0.003, 9.744, 18.438], [3.999, 6.314, 19.996], [4.976, 4.363, 20.247], [4.239, 4.376, 23.925], [5.674, 0.875, 22.402], [9.487, 0.878, 23.927], [8.02, 7.982, 19.887], [1.835, 9.627, 21.917], [1.828, 2.94, 12.246], [9.49, 4.378, 23.924], [5.227, 6.207, 18.453], [6.793, 4.47, 16.32], [9.806, 2.63, 22.109], [0.078, 0.927, 20.32], [10.483, 7.817, 20.286], [8.34, 9.625, 23.5], [9.81, 9.631, 22.111], [4.557, 2.625, 22.111], [6.467, 4.502, 18.516], [5.392, 7.932, 20.324], [7.084, 6.128, 21.915], [9.808, 6.128, 22.105], [7.736, 6.107, 18.299], [9.205, 9.61, 19.918], [1.568, 4.444, 16.515], [0.972, 4.395, 18.464], [8.339, 2.628, 23.501], [4.559, 9.624, 22.109], [7.085, 9.622, 21.918], [7.049, 4.38, 23.871], [1.798, 7.876, 23.868], [6.604, 7.849, 18.304], [1.835, 6.124, 21.912], [9.032, 6.156, 19.884], [2.947, 8.074, 19.725], [4.559, 6.125, 22.108], [0.423, 0.881, 22.401], [5.312, 0.891, 20.307], [4.961, 4.654, 13.767], [7.908, 4.304, 20.021], [4.171, 9.652, 19.859], [4.153, 2.46, 19.765], [9.49, 7.876, 23.921], [0.052, 2.552, 18.371], [0.426, 7.877, 22.396], [5.677, 7.875, 22.401], [3.09, 6.125, 23.497], [3.089, 2.627, 23.5], [4.239, 7.875, 23.925], [9.114, 2.606, 19.861], [3.09, 9.624, 23.499], [7.082, 2.626, 21.918], [7.046, 0.876, 23.871], [5.381, 5.885, 15.247], [9.641, 8.284, 10.29], [7.413, 10.118, 14.525], [1.295, 7.76, 18.187], [0.647, 2.939, 14.804], [7.959, 9.242, 17.574], [4.232, 2.774, 13.19], [7.664, 1.853, 12.896], [6.789, 0.761, 17.656], [8.12, 0.847, 19.587], [4.822, 9.37, 14.017], [8.471, 8.214, 15.291], [9.433, 4.093, 15.73], [2.661, 9.944, 14.683], [0.708, 8.619, 15.8], [0.844, 0.883, 16.228], [7.145, 4.318, 12.215], [1.824, 7.497, 13.83], [5.543, 1.346, 14.585], [1.625, 1.847, 10.261], [10.467, 4.338, 20.299]]}, "structure_after_r2SCAN": {"cell_angstrom": [10.5, 10.5, 29.0], "elements": "O O O Si O Si Si Si O O O O O O Si O Si Si O O O O O O Si O Si O O Si Si Si O Si O O O Si Si O O O O O O O O Si O O O Si O Si O O O O O O Si O Si O Si O Si O Si O Si O O O O O O O Hf O O O O O O Hf Hf Hf O Hf O Hf O O Hf O O O O O O O O O O Hf O O Hf O O O O Hf O Hf Hf O O O O Hf O Hf O O Hf O O O Hf Hf O O Hf Hf Hf Hf O Hf Hf O O Hf O O Pm La O Pm O La O Pm La O O O O O La O Pm O", "tags": "10100011111111100111100011000101010111110011101110101110000000100111000011211211212212221111122212121121122211221111222221211221111121222221222111111111111111111111", "positions_angstrom": [[7.081, 6.526, 13.594], [4.009, 0.845, 5.67], [9.645, 8.208, 13.086], [4.506, 9.771, 5.785], [3.148, 3.468, 6.137], [2.521, 4.906, 6.733], [3.032, 4.881, 9.66], [8.257, 3.046, 8.801], [5.118, 0.179, 12.234], [3.073, 2.778, 15.047], [4.438, 4.748, 16.281], [1.17, 10.489, 11.27], [1.477, 4.599, 9.994], [8.856, 6.122, 11.613], [7.245, 1.295, 14.109], [4.399, 2.02, 8.03], [7.486, 9.611, 5.976], [5.226, 3.012, 9.165], [2.41, 10.066, 17.379], [5.87, 9.842, 9.71], [0.74, 6.797, 11.573], [7.993, 0.663, 5.835], [10.472, 0.589, 6.219], [8.596, 8.468, 5.562], [1.859, 10.123, 15.807], [5.649, 4.701, 9.345], [9.773, 7.464, 6.118], [3.448, 8.718, 5.073], [9.188, 4.302, 8.247], [5.027, 0.35, 10.652], [3.411, 1.947, 6.732], [7.303, 5.878, 12.141], [0.634, 7.739, 5.228], [8.198, 3.71, 15.964], [2.069, 1.305, 7.39], [5.47, 1.911, 10.42], [3.028, 8.647, 12.038], [9.784, 7.514, 11.657], [3.113, 3.842, 16.278], [6.728, 2.875, 8.406], [2.666, 6.396, 6.025], [0.243, 10.16, 8.615], [6.322, 6.592, 11.08], [3.661, 3.396, 9.967], [7.846, 3.226, 17.485], [9.349, 5.873, 6.045], [3.416, 0.102, 10.198], [2.314, 9.428, 10.859], [1.699, 8.428, 9.654], [8.902, 1.745, 8.113], [2.638, 3.14, 17.721], [9.834, 4.478, 6.758], [3.804, 6.127, 10.362], [8.246, 3.075, 11.93], [9.639, 3.517, 12.635], [1.863, 9.152, 6.914], [10.144, 7.732, 7.694], [6.03, 9.548, 5.203], [9.42, 3.087, 5.953], [0.948, 4.583, 6.907], [9.185, 1.55, 6.513], [3.348, 5.159, 8.091], [5.371, 6.226, 9.825], [7.209, 9.273, 7.539], [2.166, 7.961, 5.799], [1.307, 5.162, 13.5], [0.175, 8.57, 9.05], [8.646, 2.901, 10.369], [1.078, 0.036, 7.275], [4.611, 9.432, 7.382], [5.838, 8.989, 8.337], [5.655, 7.423, 8.725], [5.28, 2.888, 17.9], [6.252, 7.894, 15.723], [1.432, 4.675, 23.339], [8.196, 2.276, 15.087], [9.947, 6.444, 17.631], [3.871, 1.166, 23.389], [0.986, 1.176, 18.126], [2.573, 1.138, 19.378], [1.467, 2.928, 21.383], [4.034, 7.29, 14.361], [1.431, 1.175, 23.336], [6.684, 8.169, 23.34], [5.054, 9.782, 17.602], [5.308, 4.669, 21.866], [0.06, 4.672, 21.864], [7.977, 6.418, 22.964], [2.06, 5.882, 18.451], [0.567, 4.77, 11.824], [-0.182, 10.05, 17.974], [3.655, 6.562, 19.451], [4.668, 4.662, 19.707], [3.874, 4.668, 23.39], [5.308, 1.167, 21.867], [9.121, 1.171, 23.392], [7.679, 8.182, 19.52], [1.469, 9.92, 21.382], [1.809, 2.903, 12.169], [9.124, 4.67, 23.389], [4.93, 6.526, 17.929], [6.919, 4.673, 15.74], [9.44, 2.923, 21.574], [-0.237, 1.254, 19.809], [10.135, 8.105, 19.773], [7.975, 9.918, 22.965], [9.445, 9.923, 21.576], [4.192, 2.918, 21.576], [6.142, 4.78, 17.929], [5.068, 8.242, 19.741], [6.718, 6.42, 21.38], [9.443, 6.42, 21.57], [7.436, 6.414, 17.733], [8.849, 9.861, 19.305], [1.75, 4.712, 15.999], [0.545, 4.797, 17.657], [7.974, 2.92, 22.967], [4.193, 9.917, 21.574], [6.72, 9.914, 21.383], [6.683, 4.672, 23.336], [1.433, 8.169, 23.333], [6.29, 8.129, 17.963], [1.469, 6.417, 21.377], [8.712, 6.416, 19.358], [2.651, 8.321, 19.443], [4.194, 6.418, 21.574], [0.057, 1.174, 21.866], [5.04, 1.078, 19.736], [4.826, 4.686, 13.406], [7.579, 4.617, 19.489], [3.801, 9.949, 19.176], [3.928, 2.714, 19.339], [9.125, 8.168, 23.386], [-0.126, 2.849, 17.862], [0.06, 8.169, 21.861], [5.312, 8.167, 21.867], [2.724, 6.417, 22.962], [2.723, 2.919, 22.965], [3.873, 8.167, 23.39], [8.853, 2.915, 19.352], [2.725, 9.916, 22.964], [6.717, 2.918, 21.384], [6.68, 1.169, 23.336], [5.403, 5.892, 14.787], [9.593, 8.316, 10.239], [7.479, 10.232, 14.432], [1.016, 8.085, 17.972], [0.696, 2.952, 14.546], [7.819, 9.496, 17.396], [4.227, 2.653, 13.09], [7.657, 1.73, 12.59], [6.534, 1.056, 17.212], [7.852, 1.153, 19.132], [5.001, 9.354, 14.114], [8.438, 8.22, 15.228], [9.693, 4.325, 15.858], [3.012, 10.152, 14.703], [0.977, 8.74, 15.623], [0.954, 0.984, 15.925], [7.157, 4.256, 12.088], [1.864, 7.48, 13.681], [5.723, 1.567, 14.572], [1.692, 1.847, 10.236], [10.17, 4.697, 19.666]]}, "notes_on_the_results": {"known_limit": "Where our DFT code holds a lanthanide's 4f shell in the core, it uses pslibrary's PAW files with an added f projector. That projector was set by agreement with VASP, so a repeat in VASP isn't wholly independent. "}, "run_times": ["melt and quench of 2 cells with the learned potential PET-MAD, 64 runs (164 atoms): 2,078 to 4,706 s each on 4 vCPUs (AMD EPYC, Intel Xeon).", "r²SCAN relaxation in our DFT code, 128 runs (164 atoms): 149 to 1,070 s each on 16 vCPUs (AMD EPYC, Intel Xeon).", "HSE06 single point in our DFT code, 4 runs (164 atoms): 526 to 915 s each on 16 vCPUs (AMD EPYC, Intel Xeon)."]}